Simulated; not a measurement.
{"formula": "DyAgSb2", "space_group": "P4/nmm", "property": "optical response and colour of a metal", "method": {"name": "r²SCAN", "program": "our DFT code", "known_error": "In our tests on 21 metals, its reflectance near 633 nm missed the measured one by 4 percentage points in the median, but by 19 to 28 in copper, TiN and AuAl₂, and in an earlier test by 38 in VN."}, "notes": ["The spectrum is that of independent particles, without local fields or spin–orbit coupling. The free electrons' damping isn't calculated, but taken as 0.1 eV. The transitions between bands are smeared by 0.1 eV, and their lifetimes, which would smooth peaks and dips, are left out.", "A reflectance is a flat surface's at normal incidence, and the colour is that of its mirror reflection in daylight. They and ε are means over polarisations. The film is free-standing and has that mean ε, and the sunlight is AM1.5G. The sphere is far smaller than the wavelength, and a value for a range is a mean over photon energy. The dip is the lowest clear local minimum from 390 to 750 nm, and its place is only rough.", "r²SCAN puts the filled d bands of Ag too high, so any transitions from them begin too low, in a true metal by some tenths of an eV. The 4f electrons of Dy are held in the core, so every transition from or to them is missing.", "The lowest plasmon is taken as the first energy at which ε₁ rises through zero with an ε₂ under 2, or under 5 if that zero is sharp. The strongest peak of energy loss can lie far higher. Over 8 eV ε₁ often grazes zero, so the plasmon can be many eV wide, and another zero could have counted. Its energy hasn't been tested against measurement.", "The remaining notes are on the crystal's structure and ground state.", "Dy is calculated as trivalent, with its 4f electrons held in the core, so their moment and levels are left out. Its PAW file is pslibrary's, regenerated with an added f projector that was set by agreement with VASP.", "The ground state's values with spin–orbit coupling are our DFT code's without it, plus the changes that VASP finds in r²SCAN, since our DFT code can't add it with our PAW files that hold 4f electrons in the core."], "values": {"unscreened_plasma_energy_of_free_electrons_eV": 4.63, "least_unscreened_plasma_energy_over_polarisations_eV": 2.0, "polarisation_of_plasmon_and_onset": "across c", "lowest_plasmon_eV": 15.04, "interband_onset_eV": null, "reflectance_percent": {"450 nm": 46, "550 nm": 45, "633 nm": 46, "650 nm": 46}, "permittivity_at_633_nm": {"ε1": 5.1, "ε2": 15}, "dip_in_reflectance": {"wavelength_nm": 490, "reflectance_percent": 44}, "interband_ε2": {"0.5 eV": 26, "0.75 eV": 18, "1 eV": 14, "1.25 eV": 14, "1.5 eV": 17, "2 eV": 15, "3 eV": 15, "5 eV": 8.7}, "colour_CIELAB": {"L*": 73, "a*": 2, "b*": 0, "C*": 2}, "sunlight_absorbed_by_an_opaque_piece_percent": 46, "daylight_through_a_10_nm_film_percent": 28, "width_of_hyperbolic_range_eV": 0.48, "absorption_of_a_small_sphere_in_water_um2_per_um3": {"400 to 700 nm": 14, "700 to 1350 nm": 6.3}, "mean_interband_ε2_from_800_to_2500_nm": 17}, "structure": {"origin_choice": 2, "cell": {"a": 4.283, "c": 10.641}, "sites": [["Dy", "2c", 0.25, 0.25, 0.2675], ["Ag", "2a", 0.75, 0.25, 0], ["Sb", "2b", 0.75, 0.25, 0.5], ["Sb", "2c", 0.25, 0.25, 0.8185]], "relaxed_in": "r²SCAN", "starting_structure": "a measured one from the Crystallography Open Database"}, "ground_state": {"method": "r²SCAN", "program": "our DFT code", "energy_above_hull_meV_per_atom": 0, "magnetic_order_without_4f_moments": "none"}, "notes_on_the_results": {"notes": ["The free electrons' plasma energy is 4.63 eV (5.5 across c and 2.0 along c). The plasmon is given for light polarised across c, where the crystal conducts best. That polarisation's ε₁ first rises through zero at 1.91 eV, but with an ε₂ of 12 that is too damped to count as a plasmon. The lowest zero that is sharp, or has little loss, is the plasmon at 15.04 eV.", "Up to 8 eV, the mean ε₂ of the transitions between bands has a local peak of 17 at 3.3 eV. For light polarised across c, the ε₂ of the transitions between bands is already over 1 at 0.3 eV, the lowest energy that is looked at, so no onset is given. A clear window, in which it stays under 1 just above the plasmon, is looked for only where the plasmon lies under 5 eV.", "At 633 nm, depending on the polarisation, it reflects 45% across c and 48% along c, a contrast of 3 points.", "The absorption of a small sphere of it in water has no strong, clear peak between 0.5 and 5 eV, but rises to 62 μm² per μm³ by 5 eV. The sphere's plasmon needs ε₁ near −3.5 and a small ε₂.", "From 0.63 eV to 1.11 eV the crystal is hyperbolic: ε₁ is negative for one polarisation and positive for another, and in both larger in size than ε₂. The loss matters least at 0.79 eV, where ε is −45 + 27i across c and 16 + 9.4i along c. Its lower end is set by the positive ε₁, and just beyond it ε is 10 + 11i along c. Its upper end is set by the negative ε₁, and just beyond it ε is −15 + 15i across c."]}, "run_times": {"this_property": ["Our DFT code, r²SCAN single point with independent-particle optics (8 atoms, 294 k-points, 65 empty bands): 15 min on 4 vCPUs (AMD EPYC)."]}}